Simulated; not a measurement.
{"formula": "Mg3ZnIn12", "space_group": "P4/mmm", "property": "electric field gradients and quadrupole couplings", "method": {"name": "r²SCAN", "program": "dft", "known_error": "In our tests on 74 crystals, 83 quadrupole couplings of various elements lay typically 10% from the measured ones, and within 25% four times in five, though small ones can be far off."}, "notes": ["The gradients are for atoms at rest. Vzz is the tensor's principal value of largest size. A coupling is the size of eQVzz/h, for the isotope's tabulated quadrupole moment Q (Stone, IAEA, INDC(NDS)-0833, 2021). A site's number counts its element's sites in the structure's order.", "Spin–orbit coupling is left out, which can move the gradients at and beside In. In our tests it moved some heavy elements' by next to nothing, and Bi's in Bi₂Se₃ by over half."], "caution": "Some of these results are doubtful; see the notes after them.", "values": {"sites": {"Mg1": {"Vzz_1e21_V_per_m2": -0.04}, "Mg2": {"Vzz_1e21_V_per_m2": -0.03}, "Zn": {"Vzz_1e21_V_per_m2": null}, "In1": {"Vzz_1e21_V_per_m2": 3.46, "asymmetry": 0.0, "Vzz_axis": "along c", "isotope": "115In", "quadrupole_coupling_size_MHz": 64.5, "highest_NQR_line_MHz": 10.8}, "In2": {"Vzz_1e21_V_per_m2": -2.77, "asymmetry": 0.0, "Vzz_axis": "along c", "isotope": "115In", "quadrupole_coupling_size_MHz": 51.7, "highest_NQR_line_MHz": 8.61}, "In3": {"Vzz_1e21_V_per_m2": 3.19, "asymmetry": 0.0, "Vzz_axis": "along c", "isotope": "115In", "quadrupole_coupling_size_MHz": 59.6, "highest_NQR_line_MHz": 9.94}, "In4": {"Vzz_1e21_V_per_m2": 3.3, "asymmetry": 0.04, "Vzz_axis": "at right angles to c", "isotope": "115In", "quadrupole_coupling_size_MHz": 61.6, "highest_NQR_line_MHz": 10.3}, "In5": {"Vzz_1e21_V_per_m2": 1.29, "asymmetry": 0.01, "Vzz_axis": "at right angles to c", "isotope": "115In", "quadrupole_coupling_size_MHz": 24.1, "highest_NQR_line_MHz": 4.01}}}, "structure": {"cell": {"a": 4.596, "c": 18.226}, "sites": [["Mg", "1a", 0, 0, 0], ["Mg", "2g", 0, 0, 0.2517], ["Zn", "1b", 0, 0, 0.5], ["In", "1c", 0.5, 0.5, 0], ["In", "1d", 0.5, 0.5, 0.5], ["In", "2h", 0.5, 0.5, 0.2513], ["In", "4i", 0, 0.5, 0.1259], ["In", "4i", 0, 0.5, 0.3783]], "relaxed_in": "r²SCAN", "starting_structure": "a calculated one from the Alexandria database"}, "ground_state": {"method": "r²SCAN", "program": "dft", "energy_above_hull_meV_per_atom": 41, "magnetic_order": "none"}, "notes_on_the_results": {"notes": ["In 10²¹ V/m², Vzz comes out as −0.05 (asymmetry 0.00) at Zn. That isn't given as a value, since it changes much with the k-points.", "At In2, a coarser mesh of k-points changes the gradient by 6%.", "At In4, a coarser mesh of k-points changes the gradient by 9%.", "At In5, a coarser mesh of k-points changes the gradient by 9%.", "By Löwdin's projections, In1's p orbital along the axis of Vzz holds 0.60 electrons, and the two across it 0.77 each on average; In3's p orbital along the axis of Vzz holds 0.60 electrons, and the two across it 0.76 each on average; In4's p orbital along the axis of Vzz holds 0.60 electrons, and the two across it 0.77 each on average. These counts move charge from anions to cations, so they compare only between sites with like neighbours, and to about 0.03 electron. In our tests an imbalance of under 0.2 electron followed the gradient poorly.", "At Mg1 and Mg2, a coarser mesh of k-points may change the gradient by up to a quarter, or by 0.04 × 10²¹ V/m² where it is small.", "At Mg1 the asymmetry comes out as 0.00, and 25Mg's coupling and highest NQR line as 0.176 and 0.053 MHz. Only Vzz is given as a value, and it shows only that the gradient is near zero, since in a metal so small a one may be mostly the k-mesh's noise.", "At Mg2 the asymmetry comes out as 0.00, and 25Mg's coupling and highest NQR line as 0.144 and 0.043 MHz. Only Vzz is given as a value, and it shows only that the gradient is near zero, since in a metal so small a one may be mostly the k-mesh's noise."]}, "run_times": {"this_property": ["r²SCAN single point with electric field gradients (16 atoms, 484 k-points): 23 s on 16 vCPUs (Intel Xeon).", "r²SCAN single point with electric field gradients (16 atoms, 256 k-points): 38 s on 4 vCPUs (Intel Xeon).", "r²SCAN single point (16 atoms, 600 k-points): 32 s on 16 vCPUs (AMD EPYC).", "Together these used 17 vCPU-minutes."]}}